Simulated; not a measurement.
{"formula": "CuFeS2", "space_group": "I-42d", "property": "the optical frequencies, with the atoms that move in each", "method": {"name": "lattice dynamics at Γ, starting from the crystal as relaxed in RPBE", "program": "our DFT code", "run_in": "RPBE", "as_run": ["Our DFT code calculated the vibrations at Γ by perturbation theory in RPBE, for the relaxed crystal, in its magnetic order."], "in_general": "The harmonic frequencies at the zone centre of the primitive cell are calculated in the ground state's own method and magnetic order, for a metal or an insulator. They leave out the longitudinal shift, anharmonicity and the rest of the zone, so they can't show that a crystal is stable. Against 15 or more crystals' measurements, r²SCAN's and HSE06's highest frequency was typically 2 or 3% off, more if soft. Our DFT code gives the force constants, or VASP the forces on displaced atoms, from which our own scripts take them. The scripts impose the crystal's symmetry and the acoustic sum rule, and find the modes.", "caveats": ["The ground state's runs didn't search the filling of the open d or f shell, so a state of lower energy, perhaps with a gap, may have been missed."]}, "notes": ["Our DFT code calculated the vibrations at Γ by perturbation theory in RPBE, for the relaxed crystal, in its magnetic order."], "structure": {"cell": {"a": 5.338, "c": 10.537}, "sites": [["Cu", "4a", 0, 0, 0], ["Fe", "4b", 0, 0, 0.5], ["S", "8d", 0.2599, 0.25, 0.125]], "relaxed_in": "RPBE", "starting_structure": "a measured one from the Crystallography Open Database"}, "values": {"lowest_optical_vibration_at_Γ_in_cm⁻¹": 79, "highest_vibration_at_Γ_without_the_longitudinal_shift_in_cm⁻¹": 336}, "notes_on_the_results": {"notes": ["Optical vibrations at Γ in cm⁻¹, each with the element that has the largest share of its kinetic energy: 79 (×2, 77% Cu), 89 (66% Cu), 89 (47% Cu), 104 (×2, 52% Fe), 167 (×2, 45% Cu), 179 (51% Fe), 238 (76% S), 240 (×2, 79% S), 263 (100% S), 272 (100% S), 290 (×2, 60% S), 307 (71% S), 310 (100% S), 322 (×2, 69% S), 336 (72% S). In a polar crystal these are the transverse frequencies.", "Each element's frequency in cm⁻¹, if one of its atoms moved in every primitive cell, all in step, with the other atoms held, as a root mean square over sites and directions: Cu 125, Fe 203 and S 256. The root mean square of all the frequencies at Γ, with the three acoustic ones as zero, is 217 cm⁻¹."]}, "run_times": {"this_calculation": ["Our DFT code, RPBE DFPT Γ-point phonons with their ground state (8 atoms, 600 k-points, spin-polarised): 7.6 min on 16 vCPUs (AMD EPYC)."]}}